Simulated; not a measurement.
{"formula": "C18H26N4NiO4", "space_group": "P-1", "property": "Bader charges", "method": {"name": "r²SCAN+rVV10, with Bader's analysis of the density", "program": "our DFT code", "known_error": "In our tests on over 100 crystals, our DFT code's and VASP's mean charges of an element differed by 0.01 e in the median, and by about 0.3 e at most, in perchlorates, where our DFT code's match a calculation with all the electrons."}, "notes": ["Sites are numbered by element in the order of the structure's list, and are given only where an element's atoms differ by 0.05 e or more.", "A Bader charge is not an oxidation state: in a salt it's usually smaller, and in an alloy it also counts how the atoms share the space.", "Our own script averages the atoms' charges, and gives any maximum of the density on a bond between two like atoms of a non-metal or metalloid to those atoms.", "The remaining notes are on the crystal's structure and ground state.", "Without a U, the gap in r²SCAN+rVV10 of a compound with moments on an open d shell can be several times too narrow.", "r²SCAN+rVV10 can choose the wrong magnetic order, or give one to a crystal that really has none."], "caution": "The crystal's structure or ground state is in some doubt; see the notes after the results.", "values": {"mean_charges_e": {"N": -1.3, "H": 0.06, "Ni": 1.26, "C": 0.41, "O": -1.25}, "charges_of_unlike_sites_e": {"N1": -1.33, "N2": -1.27, "H1": 0.09, "H2": 0.08, "H3": 0.03, "H4": 0.04, "H5": 0.11, "H6": 0.05, "H7": 0.04, "H8": 0.05, "H9": 0.08, "H10": 0.03, "H11": 0.05, "H12": 0.08, "H13": 0.04, "C1": -0.07, "C2": 1.66, "C3": 0.51, "C4": -0.05, "C5": 0.34, "C6": 0.51, "C7": 0.49, "C8": -0.05, "C9": 0.35}, "mean_basin_volumes_Å3": {"N": 11.9, "H": 6.1, "Ni": 10.1, "C": 9.3, "O": 15.9}}, "structure": {"cell": {"a": 8.064, "b": 7.461, "c": 7.751, "alpha": 92.43, "beta": 99.64, "gamma": 90.62}, "sites": [["N", "2i", 0.1785, 0.8472, 0.9039], ["N", "2i", 0.452, 0.4659, 0.277], ["H", "2i", -0.0452, 0.8415, 0.519], ["H", "2i", 0.0541, 0.6079, 0.9245], ["H", "2i", 0.0117, 0.3735, 0.5718], ["H", "2i", 0.1623, 0.7694, 0.5263], ["H", "2i", 0.2593, 0.4153, 0.8233], ["H", "2i", 0.2242, 0.3406, 0.1521], ["H", "2i", 0.2115, 0.4853, 0.3374], ["H", "2i", 0.2982, 0.2699, 0.3648], ["H", "2i", 0.3282, 0.0657, 0.8765], ["H", "2i", 0.4044, 0.2985, 0.6505], ["H", "2i", 0.3815, 0.7143, 0.3698], ["H", "2i", 0.4457, 0.1039, 0.2241], ["H", "2i", 0.5599, 0.2813, 0.8403], ["Ni", "1a", 0, 0, 0], ["C", "2i", 0.0374, 0.7638, 0.4466], ["C", "2i", 0.0374, 0.8462, 0.2737], ["C", "2i", 0.1651, 0.6672, 0.8867], ["C", "2i", 0.2829, 0.5584, 0.8286], ["C", "2i", 0.2881, 0.3858, 0.2829], ["C", "2i", 0.3183, 0.9209, 0.8613], ["C", "2i", 0.4295, 0.6353, 0.783], ["C", "2i", 0.4448, 0.8245, 0.8035], ["C", "2i", 0.5317, 0.3399, 0.7116], ["O", "2i", 0.0659, 0.2126, 0.8596], ["O", "2i", 0.1334, 0.9783, 0.261]], "relaxed_in": "r²SCAN+rVV10", "starting_structure": "a measured one from the Crystallography Open Database"}, "ground_state": {"method": "r²SCAN+rVV10", "program": "our DFT code", "energy_above_hull_meV_per_atom": 142, "magnetic_order": "ferromagnetic", "kind_of_order_is_decided_in_this_method": false}, "notes_on_the_results": {"notes": ["The basins leave out 2% of the cell, where the density is under 0.001 electrons per bohr³.", "The remaining notes are on the crystal's structure and ground state.", "The crystal's relaxation moved far from the starting structure.", "Its volume ends 8% smaller and its cell's c ends 6% shorter than in the measured structure from which it began. The calculation leaves out thermal and zero-point expansion.", "The magnetic order is undecided, since the lowest states are too close to rank with confidence. The spins lie 7.5 Å or more apart and hardly couple, so they would be paramagnetic at all but the lowest temperatures."]}, "run_times": {"this_property": ["Our DFT code, r²SCAN+rVV10 single point with Bader charges (53 atoms, 90 k-points, spin-polarised): 3.0 min on 16 vCPUs (Intel Xeon)."]}}